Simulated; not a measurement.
{"formula": "Sc6AgC3", "space_group": "P2_1/m", "property": "relaxed structure and formation energy", "method": {"name": "r²SCAN", "program": "dft", "known_error": "On alloys and other crystals with few anions or none in our tests, it missed measured formation enthalpies by 0.05 eV per atom and volumes by 1.5% on average. Its competing phases and elements may have used any of our builds. Put on one zero, their energies agreed within 0.13 meV per atom in nine of ten, but about one magnetic run in fifty ended in another state."}, "notes": ["A learned potential took the relaxation's first steps, and DFT finished it. No distortion of lower symmetry was looked for, except any that an order of spins or orbitals brings, so the crystal may be unstable against one.", "The hull is built from a list of measured and predicted phases of these elements, in the same method. Most of those were relaxed by a learned potential and then loosely by DFT, which in a few left the potential's cell as it was.", "In our tests the cohesive energies of 22 transition metals missed by 0.4 eV per atom on average, and a compound carries its elements' errors in proportion.", "The states at the Fermi level are averaged over about 0.1 eV.", "A label such as Sc1 counts that element's sites, in the structure's order.", "The formation energy is relative to hcp Sc (ferromagnetic in r²SCAN, unlike the real metal; the moments lower that metal by about 40 meV per Sc atom), fcc Ag and graphite.", "Our list of phases has no other structure of this formula, so none was compared."], "values": {"formation_energy_eV_per_atom": -0.512, "energy_above_hull_meV_per_atom": 34, "cohesive_energy_eV_per_atom": 5.5, "band_gap_eV": 0.0, "states_at_fermi_level_per_eV_per_atom": 0.63, "unenhanced_sommerfeld_coefficient_mJ_per_K2_per_mol_of_atoms": 1.49, "density_g_per_cm3": 4.04, "volume_Å3_per_atom": 17.0, "magnetic_order": "none", "dimensions_of_bonding": 3, "is_polar": false, "nearest_neighbours_Å": {"Sc–C": 2.24, "Sc–Ag": 2.69}, "neighbours": {"Sc1": "4 C (2 at 2.34, 1 at 2.39 and 1 at 2.49 Å), 11 Sc at 3.12 to 3.49 Å and 2 Ag at 3.37 Å", "Sc2": "3 C (2 at 2.24 and 1 at 2.34 Å), 1 Ag at 3.02 Å and 11 Sc at 3.12 to 3.35 Å", "Sc3 and Sc5": "3 C at 2.28 to 2.29 Å and 12 Sc at 3.08 to 3.67 Å", "Sc4": "3 C (1 at 2.27 and 2 at 2.29 Å), 2 Ag at 2.83 Å and 10 Sc at 3.04 to 3.41 Å", "Sc6": "2 C at 2.28 Å (95° apart), 3 Ag (1 at 2.69 and 2 at 3.13 Å) and 8 Sc at 3.08 to 3.49 Å", "Ag": "8 Sc at 2.69 to 3.37 Å and 2 Ag at 3.35 Å", "C1, C2 and C3": "6 Sc at 2.24 to 2.49 Å [CSc₆ octahedron, angles 84 to 97°]"}, "lowest_mixture_of_other_formulas": [{"formula": "Sc2C", "space_group": "R-3m", "share_of_atoms": 0.675, "formation_energy_eV_per_atom": -0.579, "structure_is_by_analogy": true}, {"formula": "Sc4C3", "space_group": "I-43d", "share_of_atoms": 0.175, "formation_energy_eV_per_atom": -0.641, "structure_is_from": "the Materials Project"}, {"formula": "ScAg2", "space_group": "I4/mmm", "share_of_atoms": 0.15, "formation_energy_eV_per_atom": -0.292, "structure_is_from": "the Materials Project"}], "energy_above_that_mixture_meV_per_atom": 34}, "structure": {"cell": {"a": 9.995, "b": 3.348, "c": 10.675, "beta": 107.92}, "sites": [["Sc", "2e", 0.0449, 0.25, 0.3854], ["Sc", "2e", 0.2548, 0.25, 0.67], ["Sc", "2e", 0.4502, 0.25, 0.2384], ["Sc", "2e", 0.6331, 0.25, 0.0482], ["Sc", "2e", 0.671, 0.25, 0.5609], ["Sc", "2e", 0.8473, 0.25, 0.8538], ["Ag", "2e", 0.1266, 0.25, 0.8919], ["C", "2e", 0.2446, 0.25, 0.2915], ["C", "2e", 0.4559, 0.25, 0.8542], ["C", "2e", 0.8457, 0.25, 0.4649]], "relaxed_in": "r²SCAN", "before_relaxation": {"source": "a calculated one from the Alexandria database", "space_group": "P2_1/m", "cell": {"a": 10.074, "b": 3.345, "c": 10.694, "beta": 107.48}, "sites": [["Sc", "2e", 0.0466, 0.25, 0.3873], ["Sc", "2e", 0.2534, 0.25, 0.6717], ["Sc", "2e", 0.4512, 0.25, 0.2391], ["Sc", "2e", 0.6319, 0.25, 0.0463], ["Sc", "2e", 0.6715, 0.25, 0.5591], ["Sc", "2e", 0.8428, 0.25, 0.8505], ["Ag", "2e", 0.125, 0.25, 0.8936], ["C", "2e", 0.2459, 0.25, 0.2935], ["C", "2e", 0.455, 0.25, 0.8537], ["C", "2e", 0.8462, 0.25, 0.4638]]}}, "notes_on_the_results": {"notes": ["Through its 2 to 4 C, each Sc shares edges with 1 to 5 Sc, and corners with 8 to 13 Sc (Sc–C–Sc 90 to 179°). That count leaves out Ag.", "No lower state came from starting with parallel or opposed spins. The relaxation ended with a net 0.41 μB in its cell of 20 atoms, which counts as only a trace, so the final run had no spin."]}, "run_times": {"relaxation_and_ground_state": ["The learned potential PET-MAD, first guess at the structure, which DFT may not use (20 atoms): 10 s on 4 vCPUs (Intel Xeon).", "r²SCAN single point (20 atoms, 36 k-points, spin-polarised): 53 s on 4 vCPUs (AMD EPYC).", "r²SCAN single point, 14 runs (20 atoms): from 9 s (96 k-points, light settings) to 69 s (96 k-points, spin-polarised, light settings) on 16 vCPUs, summing to 6.8 min.", "r²SCAN relaxation, 2 runs (20 atoms, 108 k-points, spin-polarised, 11 steps): 2.2 to 2.3 min each on 16 vCPUs (AMD EPYC).", "r²SCAN single point with band energies (20 atoms, 140 k-points, bands at 211 k-points): 26 s on 16 vCPUs (AMD EPYC).", "Together these used 3.2 vCPU-hours."]}}